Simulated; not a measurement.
{"formula": "Ta5Si3", "space_group": "I4/mcm", "property": "vacancy", "of": {"defect": "Si vacancy", "site": ["Si", "8h", 0.3703, 0.8703, 0], "charge": 0}, "method": {"name": "r²SCAN supercell, relaxed in a fixed cell", "program": "dft", "known_error": "In 25 pure metals the vacancy's energy was 0.3 eV from the measured one on average and up to 1.1 eV off; no alloy or metallic compound was checked, and of magnetic compounds only two oxides, whose O vacancies were 0.3 and 0.9 eV too high."}, "notes": ["It is in a supercell of 80 atoms that repeats every 11.9 Å.", "In the compound the chemical potential of Si is at most its element's, and wherever it is lower, the vacancy costs less by as much.", "An element's sites are numbered in the order in which the structure lists them.", "The values leave out spin–orbit coupling."], "caution": "The crystal's structure or ground state is in some doubt; see the notes after the results.", "values": {"formation_energy_with_its_atom_put_in_its_element_eV": 2.3, "the_same_with_no_atom_moved_eV": 2.57, "element_as": "Si (space group Fd-3m)", "change_of_net_moment_muB": 0.0}, "structure": {"cell": {"a": 6.526, "c": 11.865}, "sites": [["Ta", "4c", 0, 0, 0], ["Ta", "16l", 0.1651, 0.6651, 0.1499], ["Si", "4a", 0, 0, 0.25], ["Si", "8h", 0.3703, 0.8703, 0]], "relaxed_in": "r²SCAN", "starting_structure": "a measured one from the Crystallography Open Database"}, "ground_state": {"method": "r²SCAN", "program": "dft", "energy_above_hull_meV_per_atom": 0, "magnetic_order": "none"}, "notes_on_the_results": {"notes": ["Of the sites that DFT relaxed, the cheapest is Si2.", "Relaxing moves the nearest atoms: 1 Si by 0.16 Å inwards; 8 Ta by 0.04 Å inwards on average.", "A learned potential (PET-OMat) gave DFT its first guess, and found no other low minimum by pushing the atoms around this vacancy. A further site was relaxed only with that potential, which puts Si1 higher, though it can misrank them.", "The remaining notes are on the crystal's structure and ground state.", "Learned potentials relaxed some other structures of this formula and put them higher, and DFT didn't calculate them, so one may still be lower."]}, "run_times": {"this_property": ["The learned potential PET-OMat, relaxations of a supercell with a vacancy (79 atoms, 2 defect positions): 30 s on 16 vCPUs (AMD EPYC).", "r²SCAN relaxation in a fixed cell, 2 runs (3×3×3 k-mesh): 5.6 min (79 atoms, 5 steps) and 8.2 min (80 atoms, 3 steps) on 16 vCPUs (AMD EPYC).", "r²SCAN single point, 5 runs: from 6 s (16 atoms, 540 k-points) to 8.1 min (79 atoms, 3×3×3 k-mesh, spin-polarised) on 16 vCPUs, summing to 17 min.", "r²SCAN single point (16 atoms, 135 k-points): 5 s on 4 vCPUs (AMD EPYC).", "Together these used 8.4 vCPU-hours.", "Its runs, timed or not, include those on the perfect crystal, but not any shared ones behind its element's energy."]}}